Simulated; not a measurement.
{"film": "organosilicate glass (SiCOH) with two methyl groups to three Si", "guest": "Ag", "charge": "+1", "method": "Plane-wave PAW DFT in our DFT code, at Γ, in fixed periodic cells with one added atom of the guest. Many starts were proposed by a learned potential, and r²SCAN found every structure here, with a cutoff of 330 eV, coarse grids and a held total spin. Energies are single points at those structures, with a free spin and the program's search for lower electronic states, in r²SCAN, r²SCAN+rVV10 and PBEsol at 570 eV, and in HSE06 and DD-PBE0 at 510 eV. (The cutoffs are smooth, and the program's warnings quote their upper ends, 10% higher.) Another method may prefer another site, spin or path than r²SCAN's. DD-PBE0 is PBE0 with 1/ε∞ of exact exchange, here 0.48. A full shell with a wide gap was tested for a magnetic state only in r²SCAN. There is no spin–orbit coupling, and no thermal or zero-point term. A cell's highest filled and lowest empty Kohn–Sham levels are given where they lie at the guest, shifted for its images, which can put them outside the gap.", "cells": "The film is modelled by 5 periodic cells, with no surface, which were chosen from 12 for a low energy and a wide gap. Each was built from chosen groups, with no dangling bond, by Wooten, Winer and Weaire's bond switching on our own rough springs, at a chosen 1.45 g/cm³, so its chemistry is assumed, and a deposited film has more defects. The learned potential PET-MAD-S 1.6 then relaxed each, with or without a brief anneal, and kept whichever of 50 or more local disturbances lowered it, and r²SCAN+rVV10 relaxed it to zero stress. This record uses 4 of them.", "check_against_measurements": "This film and charge haven't been checked. In the method's main check, which it missed, singly charged ions' barriers in SiO₂ and As₂Se₃ were about a quarter too low. Six looser comparisons were from 56% too low to 31% too high, and four disputed or doubtful measurements were missed by factors of 2 to 9.", "known_errors": "Cells' barriers scatter by a median 21% of their mean. A missed chain leaves a barrier too high, and a missed site too low. Searched twice as hard from another seed, 11 barriers under 2.8 eV moved by a mean of 7% (37% at worst). Higher ones are usually too high: 11 moved by a mean of 12% (39% at worst), mostly downwards. The RPA, at r²SCAN's structures, differed from 113 full shells' barriers by a mean of 4%, and VASP's r²SCAN from 14 barriers by 1%. In cells four times as large, 9 barriers at charge +1 moved by a mean of 1.4%, and 3 other saddles weren't found again. Real films have rarer and deeper traps, and other defects, than a few small cells do.", "film_alone": {"atoms_in_a_cell": {"Si": 27, "C": 18, "O": 45, "H": 54}, "density_g_per_cm3": 1.6, "r²SCAN_permittivity_at_Γ_as_a_median_of_three_cells": {"static": 3.08, "optical": 2.09}, "gap_at_Γ_eV": {"r²SCAN": 6.3, "r²SCAN+rVV10": 6.16, "PBEsol": 5.66, "HSE06": 7.13, "DD-PBE0": 9.95}}, "definitions": "A cell's barrier is the highest top on the lowest chain of hops found that takes the guest from its lowest site to a site at least 10 Å away, and counts from the lowest site. The search, in r²SCAN, pulled the guest from the low sites in many directions, ran elastic bands between some of them, converged the saddles that mattered, and relaxed to both sides of each. The other methods were run only at the first site and r²SCAN's one or two highest tops, so they can miss their own highest. It's that atom's own barrier, with no field and no other defect. The charge is the whole cell's, and the barrier has no correction for its images. The film's strain energy is that of its atoms as they stand, with the guest taken away, over the untouched film. Its lasting change compares the last site with the first, each emptied and relaxed. Two of the film's atoms count as bonded up to 0.33 Å over their covalent radii's sum, unless both are Si, Ge, B or P and they share two or more N, O or C neighbours. A bond is listed as broken or made only if their distance also changes by over 0.5 Å, and a metal's contacts with metals, Si or Ge aren't listed.", "this_charge's_mean_energy_over_the_stablest_at_mid-gap_eV": {"r²SCAN": 0.0, "HSE06": 0.0}, "mean_barrier_eV": {"r²SCAN": 0.72, "r²SCAN+rVV10": 0.75, "PBEsol": 0.69, "HSE06": 0.64, "DD-PBE0": 0.67}, "methods_spread_percent_of_r²SCAN's": 15, "methods_agree_on_the_cells'_order": false, "rates": {"about": "log₁₀ of the rate a second of such a move, from each method's mean barrier, with an assumed prefactor of 10¹³ a second, no field, and the film and the charge unchanged. An error of 0.2 eV is 1.5 powers of ten at 400 °C.", "100 °C": {"r²SCAN": 3.3, "r²SCAN+rVV10": 2.9, "PBEsol": 3.7, "HSE06": 4.4, "DD-PBE0": 4.0, "r²SCAN's_slowest_and_fastest_cells": [0.0, 5.3]}, "400 °C": {"r²SCAN": 7.6, "r²SCAN+rVV10": 7.4, "PBEsol": 7.8, "HSE06": 8.2, "DD-PBE0": 8.0, "r²SCAN's_slowest_and_fastest_cells": [5.8, 8.7]}}, "by_cell": {"cell 1": {"search": "196 pulls and 11 bands met 93 sites and 31 converged saddles, in 9,119 force calls, of which the last 3,925 gained little or nothing.", "barrier_eV": {"r²SCAN": 0.75, "r²SCAN+rVV10": 0.77, "PBEsol": 0.8, "HSE06": 0.78, "DD-PBE0": 0.78, "RPA on r²SCAN's orbitals, at Γ only, with a screening cutoff of 400 eV": 0.81}, "r²SCAN": {"lowest_site": {"film's_bonds_changed": "none", "neighbours_Å": "H 2.20, H 2.33, O 2.36, O 2.45, O 2.51", "guest's_Bader_charge_e": 0.71, "cell's_moment_μB": 0, "highest_filled_level": {"over_the_film's_valence_edge_eV": -0.76, "share_on_the_guest": 0.52}, "lowest_empty_level": {"over_the_film's_valence_edge_eV": 4.39, "share_on_the_guest": 0.37}, "film's_strain_energy_eV": 0.4, "atoms_within_3.6_Å_of_the_guest_xyz": "H -0.33 2.02 0.80; H 1.34 1.91 0.05; O -1.44 0.06 -1.87; O -0.46 -1.18 2.10; O 1.77 -1.53 0.93; C 0.73 2.32 0.86; O -0.68 -2.33 -1.36; H 1.14 2.01 1.82; Si 0.66 -2.34 1.83; Si -1.01 -1.36 -2.62; O -2.91 -0.67 1.35; Si -1.93 -0.69 2.64; Si -1.78 1.54 -2.46; O -0.44 2.42 -2.37; H 3.31 0.61 -0.67"}, "highest_top": {"distance_from_the_lowest_site_Å": 6.3, "film's_bonds_changed_since_then": "none", "neighbours_Å": "H 2.04, H 2.31, O 2.33, O 2.57, O 2.61", "guest's_Bader_charge_e": 0.66, "cell's_moment_μB": 0, "lowest_empty_level": {"over_the_film's_valence_edge_eV": 4.12, "share_on_the_guest": 0.37}, "film's_strain_energy_eV": 0.66, "atoms_within_3.6_Å_of_the_guest_xyz": "H 1.65 1.17 0.28; C 1.14 1.97 -0.30; H 0.17 2.30 0.10; O -1.51 -1.78 0.07; H 1.14 1.78 -1.37; O 0.46 -1.80 1.78; O -0.76 -0.99 -2.30; H -0.07 0.92 2.74; Si -1.15 -2.31 -1.44; Si -1.05 -2.38 1.56; H -1.31 2.09 -1.95; Si 1.47 -1.00 2.81; O 2.78 -0.57 1.95; O 3.30 -0.88 -0.56; O 0.15 -3.23 -1.22; Si -0.78 0.20 -3.45; C 0.65 0.51 3.46; H -3.15 1.63 0.35"}, "hops": [{"top_eV": 0.38, "neighbours_at_the_top_Å": "H 2.18, H 2.21, O 2.32, O 2.37", "next_site_eV": 0.13, "neighbours_there_Å": "H 2.09, O 2.37, O 2.37, O 2.61, O 2.63", "guest_moves_Å": 3.1, "film's_largest_move_Å": 1.0, "lesser_sites_passed": 1}, {"top_eV": 0.74, "neighbours_at_the_top_Å": "H 2.34, O 2.39, O 2.55", "next_site_eV": 0.18, "neighbours_there_Å": "O 2.31, O 2.37, O 2.42", "guest_moves_Å": 6.8, "film's_largest_move_Å": 1.0, "lesser_sites_passed": 2}, {"top_eV": 0.64, "top_is": "the highest point of a pull or a band, as no saddle converged", "neighbours_at_the_top_Å": "H 2.14, O 2.29, O 2.44, O 2.48, O 2.61", "next_site_eV": 0.45, "neighbours_there_Å": "O 2.39, O 2.40, O 2.57, O 2.58", "guest_moves_Å": 3.9, "film's_largest_move_Å": 1.4}, {"top_eV": 0.75, "neighbours_at_the_top_Å": "H 2.04, H 2.31, O 2.33, O 2.57, O 2.61", "next_site_eV": 0.6, "neighbours_there_Å": "H 2.07, H 2.25, O 2.33, H 2.34", "guest_moves_Å": 3.7, "film's_largest_move_Å": 1.0, "lesser_sites_passed": 2}, {"top_eV": 0.68, "neighbours_at_the_top_Å": "H 2.25, H 2.27, O 2.31", "next_site_eV": 0.38, "neighbours_there_Å": "O 2.44, O 2.48", "guest_moves_Å": 3.6, "film's_largest_move_Å": 1.0, "lesser_sites_passed": 1}, {"top_eV": 0.63, "neighbours_at_the_top_Å": "H 2.08, H 2.16, O 2.43", "next_site_eV": 0.13, "neighbours_there_Å": "H 2.09, O 2.37, O 2.37, O 2.61, O 2.63", "guest_moves_Å": 4.4, "film's_largest_move_Å": 0.5, "lesser_sites_passed": 1}], "film's_bonds_changed_at_the_end": "none", "lasting_change_in_the_film_eV": 0.0}}, "cell 2": {"search": "125 pulls and 9 bands met 38 sites and 14 converged saddles, in 4,505 force calls, of which the last 3,638 gained little or nothing.", "barrier_eV": {"r²SCAN": 0.57, "r²SCAN+rVV10": 0.64, "PBEsol": 0.62, "HSE06": 0.34, "DD-PBE0": 0.43}, "r²SCAN": {"lowest_site": {"film's_bonds_changed": "none", "neighbours_Å": "O 2.28, O 2.36, O 2.49, O 2.50", "guest's_Bader_charge_e": 0.71, "cell's_moment_μB": 0, "highest_filled_level": {"over_the_film's_valence_edge_eV": -0.49, "share_on_the_guest": 0.63}, "lowest_empty_level": {"over_the_film's_valence_edge_eV": 4.63, "share_on_the_guest": 0.35}, "film's_strain_energy_eV": 0.41, "atoms_within_3.6_Å_of_the_guest_xyz": "O 1.48 0.42 -1.68; O -0.63 -1.34 1.83; O -2.02 -0.67 -1.30; O -0.30 2.06 1.38; O -2.26 1.73 -0.30; O 2.86 0.39 0.52; O 1.24 -2.67 0.60; Si -1.95 1.94 1.28; Si 0.81 -2.12 2.07; Si 2.80 1.10 -0.94; Si -1.34 -1.81 -2.27; O -0.61 -2.87 -1.28; O -2.41 0.57 2.03; O 1.87 -0.99 2.53; O -0.19 -1.04 -3.13; Si -3.07 0.55 -1.08; Si 1.17 -0.18 -3.18; Si -1.96 -0.85 2.67; Si 2.74 0.32 2.14; H 1.65 3.17 -0.33"}, "highest_top": {"distance_from_the_lowest_site_Å": 11.2, "film's_bonds_changed_since_then": "none", "neighbours_Å": "H 2.24, O 2.51, O 2.66", "guest's_Bader_charge_e": 0.75, "cell's_moment_μB": 0, "lowest_empty_level": {"over_the_film's_valence_edge_eV": 3.06, "share_on_the_guest": 0.52}, "film's_strain_energy_eV": 0.44, "atoms_within_3.6_Å_of_the_guest_xyz": "H -1.10 0.52 -1.88; O 1.45 -0.73 1.92; H 0.47 -0.18 -2.51; O 1.85 -1.88 -0.35; C -0.62 -0.20 -2.59; O 0.19 1.37 2.40; H -1.01 -1.21 -2.40; H -1.67 -2.32 0.58; Si 2.64 -1.09 0.85; O 3.24 0.26 0.21; Si 1.08 0.24 3.18; H -1.00 -3.28 -0.76"}, "hops": [{"top_eV": 0.26, "neighbours_at_the_top_Å": "O 2.19, O 2.37, O 2.38", "next_site_eV": 0.02, "neighbours_there_Å": "O 2.42, O 2.46, O 2.47", "guest_moves_Å": 3.3, "film's_largest_move_Å": 0.6}, {"top_eV": 0.4, "top_is": "a site with next to no barrier beside it", "neighbours_at_the_top_Å": "H 2.06, H 2.15, H 2.28, O 2.32, H 2.33, O 2.60", "next_site_eV": 0.11, "neighbours_there_Å": "O 2.25, O 2.31, O 2.63, O 2.70", "guest_moves_Å": 4.6, "film's_largest_move_Å": 0.4, "lesser_sites_passed": 1}, {"top_eV": 0.57, "neighbours_at_the_top_Å": "H 2.24, O 2.51, O 2.66", "next_site_eV": 0.13, "neighbours_there_Å": "H 2.27, H 2.33, O 2.41, O 2.42", "guest_moves_Å": 5.9, "film's_largest_move_Å": 0.3, "lesser_sites_passed": 1}], "film's_bonds_changed_at_the_end": "none", "lasting_change_in_the_film_eV": 0.0}}, "cell 3": {"search": "132 pulls and 3 bands met 69 sites and 23 converged saddles, in 6,189 force calls, of which the last 3,726 gained little or nothing.", "barrier_eV": {"r²SCAN": 0.58, "r²SCAN+rVV10": 0.59, "PBEsol": 0.59, "HSE06": 0.57, "DD-PBE0": 0.61}, "r²SCAN": {"lowest_site": {"film's_bonds_changed": "none", "neighbours_Å": "O 2.29, H 2.32, O 2.34, O 2.49", "guest's_Bader_charge_e": 0.72, "cell's_moment_μB": 0, "highest_filled_level": {"over_the_film's_valence_edge_eV": -0.96, "share_on_the_guest": 0.52}, "lowest_empty_level": {"over_the_film's_valence_edge_eV": 3.82, "share_on_the_guest": 0.42}, "film's_strain_energy_eV": 0.35, "atoms_within_3.6_Å_of_the_guest_xyz": "O 0.79 0.00 -2.14; H 1.44 1.22 1.35; O -0.44 -1.32 1.88; O -2.31 0.71 -0.61; H 2.41 -1.83 -0.17; H 1.07 -2.78 -0.85; Si -1.64 -2.36 1.38; Si 0.50 1.49 -2.84; O -2.82 -1.44 0.77; C 2.04 -2.32 -1.07; Si -3.21 0.13 0.64; C 1.67 2.15 1.88; Si 1.92 -1.16 -2.49; O 1.22 2.57 -1.87; O -1.11 1.69 -2.74; O -1.06 -3.31 0.23; O -2.73 0.90 1.97; Si -0.11 -0.81 3.43"}, "highest_top": {"distance_from_the_lowest_site_Å": 8.9, "film's_bonds_changed_since_then": "none", "neighbours_Å": "H 2.15, H 2.35, O 2.56, O 2.56, O 2.59, O 2.67", "guest's_Bader_charge_e": 0.73, "cell's_moment_μB": 0, "lowest_empty_level": {"over_the_film's_valence_edge_eV": 3.49, "share_on_the_guest": 0.42}, "film's_strain_energy_eV": 0.51, "atoms_within_3.6_Å_of_the_guest_xyz": "H 0.46 1.94 0.80; H -0.77 -2.21 0.11; O 0.89 1.13 -2.11; O -0.40 0.07 2.53; O 2.30 -1.18 0.12; O -2.38 0.69 0.98; H -1.38 -0.92 -2.34; C 1.07 2.67 0.25; C -0.01 -2.84 0.58; Si 1.96 2.03 -1.25; H -0.03 -2.66 1.66; Si -2.03 -0.05 2.39; Si 1.69 -2.71 -0.10; C -1.31 -0.20 -3.17; O 3.17 1.07 -0.78; Si 0.45 0.27 -3.47; H 0.41 3.50 0.01; H -1.90 0.68 -2.90"}, "hops": [{"top_eV": 0.11, "neighbours_at_the_top_Å": "O 2.25, O 2.43, O 2.54, O 2.62", "next_site_eV": 0.02, "neighbours_there_Å": "O 2.37, O 2.40, O 2.44", "guest_moves_Å": 2.3, "film's_largest_move_Å": 0.5}, {"top_eV": 0.38, "neighbours_at_the_top_Å": "H 2.04, H 2.29, O 2.42, O 2.46, O 2.66", "next_site_eV": 0.28, "neighbours_there_Å": "H 2.07, O 2.33, O 2.51, O 2.56", "guest_moves_Å": 4.5, "film's_largest_move_Å": 1.6, "lesser_sites_passed": 2}, {"top_eV": 0.53, "neighbours_at_the_top_Å": "H 2.12, H 2.26, O 2.43, O 2.53", "next_site_eV": 0.4, "neighbours_there_Å": "O 2.26, O 2.38, O 2.51", "guest_moves_Å": 3.6, "film's_largest_move_Å": 0.6, "lesser_sites_passed": 1}, {"top_eV": 0.58, "neighbours_at_the_top_Å": "H 2.15, H 2.35, O 2.56, O 2.56, O 2.59, O 2.67", "next_site_eV": 0.43, "neighbours_there_Å": "O 2.31, O 2.31, O 2.59", "guest_moves_Å": 3.2, "film's_largest_move_Å": 1.6, "lesser_sites_passed": 1}], "film's_bonds_changed_at_the_end": "none", "lasting_change_in_the_film_eV": 0.0}}, "cell 4": {"search": "123 pulls and 4 bands met 51 sites and 21 converged saddles, in 6,693 force calls, of which the last 3,981 gained little or nothing.", "barrier_eV": {"r²SCAN": 0.96, "r²SCAN+rVV10": 1.02, "PBEsol": 0.74, "HSE06": 0.86, "DD-PBE0": 0.88}, "r²SCAN": {"lowest_site": {"film's_bonds_changed": "none", "neighbours_Å": "O 2.30, O 2.44, O 2.51", "guest's_Bader_charge_e": 0.75, "cell's_moment_μB": 0, "lowest_empty_level": {"over_the_film's_valence_edge_eV": 3.76, "share_on_the_guest": 0.48}, "film's_strain_energy_eV": 0.36, "atoms_within_3.6_Å_of_the_guest_xyz": "O 0.08 -0.97 -2.08; O 1.33 0.81 1.89; O -1.58 1.88 0.52; O 0.43 2.60 -0.86; H 2.26 -1.84 0.65; Si -0.52 3.11 0.33; H -3.04 -0.74 0.97; Si 2.89 0.34 1.55; O -1.61 -2.68 -1.07; Si 1.34 -0.40 -3.03; O 1.30 1.21 -2.87; O 3.26 1.00 0.12; Si -0.88 -2.29 -2.46; C 2.95 -1.48 1.42"}, "highest_top": {"distance_from_the_lowest_site_Å": 8.3, "film's_bonds_changed_since_then": "none", "neighbours_Å": "H 2.01, H 2.30, O 2.32", "guest's_Bader_charge_e": 0.7, "cell's_moment_μB": 0, "lowest_empty_level": {"over_the_film's_valence_edge_eV": 3.27, "share_on_the_guest": 0.42}, "film's_strain_energy_eV": 0.51, "atoms_within_3.6_Å_of_the_guest_xyz": "H -1.60 -1.19 0.22; H 0.34 2.27 -0.10; O 2.31 -0.09 0.16; C -1.25 -2.00 -0.48; H -1.11 -1.64 -1.50; H 0.55 1.71 -1.81; C 1.04 2.16 -0.94; O 1.57 -2.53 -0.28; Si 2.67 1.37 -0.52; H -2.54 0.88 -1.45; Si 0.11 -3.09 0.19; H 0.42 1.91 2.62; Si 2.86 -1.67 0.25; H -2.17 -2.58 -0.53; O 0.02 -2.95 1.79"}, "hops": [{"top_eV": 0.25, "neighbours_at_the_top_Å": "O 2.36, O 2.38", "next_site_eV": 0.13, "neighbours_there_Å": "O 2.45, O 2.49, O 2.52", "guest_moves_Å": 2.9, "film's_largest_move_Å": 1.6, "lesser_sites_passed": 1}, {"top_eV": 0.77, "top_is": "the highest point of a pull or a band, as no saddle converged", "neighbours_at_the_top_Å": "H 2.09, H 2.13, O 2.35", "next_site_eV": 0.29, "neighbours_there_Å": "H 2.17, H 2.21, O 2.41, O 2.56", "guest_moves_Å": 6.4, "film's_largest_move_Å": 0.4, "lesser_sites_passed": 1}, {"top_eV": 0.8, "top_is": "the highest point of a pull or a band, as no saddle converged", "neighbours_at_the_top_Å": "H 1.92, H 2.07, H 2.36, O 2.39, O 2.62, O 2.68", "next_site_eV": 0.03, "neighbours_there_Å": "O 2.29, O 2.48, O 2.49, O 2.65, O 2.69", "guest_moves_Å": 4.3, "film's_largest_move_Å": 1.9, "lesser_sites_passed": 1}, {"top_eV": 0.96, "neighbours_at_the_top_Å": "H 2.01, H 2.30, O 2.32", "next_site_eV": 0.2, "neighbours_there_Å": "O 2.42, O 2.50, O 2.51", "guest_moves_Å": 5.9, "film's_largest_move_Å": 0.6, "lesser_sites_passed": 1}], "film's_bonds_changed_at_the_end": "none", "lasting_change_in_the_film_eV": 0.0}}}, "run_times": ["further relaxations at one charge, in r²SCAN at the searches' cutoff, in our DFT code, 4 runs (145 atoms): 48 to 58 s each on one H100.", "a stretch of the search for hops, in r²SCAN at the searches' cutoff, in our DFT code, 4 runs (145 atoms): 536 to 1,004 s each on one H100.", "single points in r²SCAN, with the search for lower states, in our DFT code, 11 runs (144 to 145 atoms): 123 to 587 s each on 8 vCPUs (AMD EPYC 9755).", "single points in r²SCAN, then r²SCAN+rVV10, then PBEsol, with the search for lower states, in our DFT code, 12 runs (145 atoms): 104 to 179 s each on 8 vCPUs (AMD EPYC 9755).", "single points in HSE06, then DD-PBE0, with the search for lower states, in our DFT code, 12 runs (145 atoms): 16 to 29 s each on one H100.", "relaxations of the film with the guest taken out, in r²SCAN at the searches' cutoff, in our DFT code, 4 runs (144 atoms): 137 to 180 s each on 4 vCPUs (AMD EPYC 9755).", "single point with r²SCAN, then the RPA, in our DFT code, 3 runs (145 atoms): 53 to 56 s each on one H100."]}